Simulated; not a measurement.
{"step": "Si–H + H′₂ → Si–H′ + HH′", "site": "a dangling bond on Si, backed by three O", "place": "4.6 Å into the amorphous SiO₂ from interface 1, the Si face, (0001), of 4H-SiC under SiO₂", "stack": "SiO₂ on the polar faces of 4H-SiC", "series": ["a molecule that takes the H off one passivated site (at H189, a dangling bond on Si, backed by three O) in a stack of SiO₂ on the polar faces of 4H-SiC, by the molecule", "the step X–H + H′₂ → X–H′ + HH′ (X is the site's own atom), at the dangling bonds in a stack of SiO₂ on the polar faces of 4H-SiC"], "model": "The clean cell has 282 atoms and is 11.1 × 11.1 Å in the plane. It repeats 15 Å of 4H-SiC and 11 Å of amorphous SiO₂, with no vacuum. In the plane the 4H-SiC has r²SCAN's lattice constant (a = 3.078 Å). The film is one small, fully bonded network of about 2.2 g/cm³, which stands in for the glass. Interface 1 has 11 Si–O bonds to the film, with one C adatom on three Si. Interface 2 has eight C–Si and three C–O bonds to the film. The cell is one of 48 networks that were annealed by switching bonds under a model of springs, with eight H atoms on chosen sorts of site. The learned potential PET-MAD relaxed the lowest, and r²SCAN chose among eight for a low energy, a clean gap, a small field in the channel and a usual density. The cell was aged until 47 anneals and pushes with PET-MAD proposed nothing that r²SCAN put 0.01 eV lower. r²SCAN then relaxed its atoms and its period. A real interface has many local structures, and this is only one.", "method": "Plane-wave PAW DFT in our DFT code, with waves that fade out about a cutoff of 510 eV and end at 561, the one k-point (¼, ¼, ¼) and 0.01 eV of Gaussian smearing. A model of springs sketched routes for this step, with its possible partners and the sides from which they meet. A learned potential followed those, and proposed 2 routes. The meta-GGA r²SCAN took a single point at each one's top, and relaxed the ends of the lowest 1, with all atoms free in a fixed lattice. It ran a climbing-image nudged elastic band of five inner images on 1 of them. The screened hybrid HSE06 then relaxed that route's ends and band again. The values in the double range-separated hybrid HISS are single points on HSE06's structures. The values in r²SCAN+rVV10 and the GGA RPBE are single points on r²SCAN's structures. The periodic images of each stage's fitted dipole are removed by this study's own model of layered dielectrics. Every functional's start, top and end were solved with a search for lower electronic states. This is one step at one site of one model, and another mechanism can be lower. The energies have no vibrations, tunnelling or temperature.", "known_errors": "Against 10 measured activation energies of H₂'s reaction with dangling bonds and of the H's loss, with zero-point terms, HSE06 was 0.35 eV off on average (16% of their size). That missed our marks, but beat predicting no change between like cases. The others' mean misses were: HISS 0.36 eV (17%), r²SCAN 0.39 eV (18%). At the Si and Ge of a channel, its barriers counted from H₂ in the gas were on average 0.33 eV too low (21%), and its energies to free an H atom 0.48 eV too high (18%). Some of the measured barriers count from H₂ dissolved in the oxide, which could move that first error by 0.1 eV (6%) either way. Those are all in Si, SiGe, SiC or SiO₂, and no other material's, passivant's or step's energy was checked. In 162 cases drawn at random, a wider search from another seed found a top over 0.1 eV lower in r²SCAN for 11, by up to 1.05 eV (65% of its barrier). In 124 cases, VASP's r²SCAN barrier on the same structures differed by 0.01 eV on average (0.9%).", "conventions": "The reaction energy is the end's less the start's. Each is this route's own local minimum, with the reactants or the products side by side, and their lowest form can lie well under it. Atoms keep their numbers in the clean stack, but for added ones and the site's own H, which follow those, and z runs across the layers. Each near atom is given in one periodic image, so a bond may cross the cell's edge. An IAO charge is an atom's charge in our DFT code's intrinsic atomic orbitals.", "bonds_in_HSE06": {"broken": ["Si188–H283", "H284–H285"], "formed": ["Si188–H284", "H283–H285"]}, "barrier_eV": {"HSE06": 2.85, "HISS": 3.0, "r²SCAN": 2.81, "r²SCAN+rVV10": 2.81, "RPBE": 2.81}, "reverse_barrier_eV": {"HSE06": 2.83, "HISS": 2.98, "r²SCAN": 2.78, "r²SCAN+rVV10": 2.77, "RPBE": 2.77}, "reaction_energy_eV": {"HSE06": 0.02, "HISS": 0.02, "r²SCAN": 0.03, "r²SCAN+rVV10": 0.04, "RPBE": 0.04}, "eV over the neutral passivated site alone and H₂ in the gas": {"start": {"HSE06": 0.05, "HISS": 0.03, "r²SCAN": 0.0, "r²SCAN+rVV10": -0.11, "RPBE": 0.19}, "top": {"HSE06": 2.9, "HISS": 3.03, "r²SCAN": 2.8, "r²SCAN+rVV10": 2.71, "RPBE": 3.0}, "end": {"HSE06": 0.07, "HISS": 0.05, "r²SCAN": 0.03, "r²SCAN+rVV10": -0.07, "RPBE": 0.23}}, "agreement_of_the_functionals": {"spread_of_the_barrier": "0.19 eV, or 7% of HSE06's barrier", "all_give_the_reaction_energy_one_sign": true}, "paths": {"HSE06": {"distance_along_it_angstrom": [0.0, 2.03, 3.2, 5.29, 7.27, 9.71, 11.27], "uncorrected_energy_eV": [0.0, 0.07, 0.12, 2.85, 0.68, 0.05, 0.02], "lengths_angstrom": {"Si188–H283": [1.46, 1.46, 1.46, 1.7, 2.92, 3.76, 3.71], "Si188–H284": [3.67, 2.8, 2.83, 1.64, 1.45, 1.46, 1.46], "H283–H285": [3.66, 2.69, 2.19, 0.99, 0.74, 0.74, 0.74], "H284–H285": [0.74, 0.74, 0.74, 1.15, 1.92, 2.65, 2.77]}}, "r²SCAN": {"distance_along_it_angstrom": [0.0, 1.55, 3.37, 5.28, 7.48, 9.46, 11.31], "uncorrected_energy_eV": [0.0, 0.06, 0.17, 2.81, 0.53, 0.07, 0.03], "lengths_angstrom": {"Si188–H283": [1.46, 1.46, 1.46, 1.71, 3.07, 3.78, 3.82], "Si188–H284": [3.67, 3.05, 2.86, 1.64, 1.44, 1.46, 1.46], "H283–H285": [3.7, 2.88, 2.1, 1.0, 0.74, 0.74, 0.74], "H284–H285": [0.74, 0.74, 0.74, 1.15, 1.97, 2.66, 2.8]}}}, "hydrogen's_vibrations_in_r²SCAN": {"moving_atoms_with_all_others_held": ["H283", "H284", "H285"], "harmonic_modes_per_cm": {"start": [178, 198, 212, 255, 318, 817, 852, 2307, 4421], "top": ["1379i", 384, 745, 801, 1278, 1345, 1710, 2030, 2152], "end": [37, 168, 237, 260, 335, 816, 850, 2328, 4423]}, "zero_point_energy_to_add_eV": {"barrier": {"H": 0.055, "D": 0.039}, "reverse_barrier": {"H": 0.062, "D": 0.044}, "reaction_energy": {"H": -0.007, "D": -0.005}}}, "rates": {"about": "Estimates as (kT/h) exp(−barrier/kT), with any zero-point term above, and with no entropy or tunnelling. They are for atoms that already lie as at that end, so the supply of a reactant isn't in them. A barrier under 0.15 eV has none, nor has a path with no top between its ends, or an end that is held or that lies over a dip. The isotope ratio is from the harmonic partition functions of the modes above. An error of 0.1 eV is a factor of 18 at 125 °C, and of 6 at 400 °C.", "forward at 125 °C": {"log10_per_second": {"HSE06": -23.9, "HISS": -25.8, "r²SCAN": -23.3, "r²SCAN+rVV10": -23.3, "RPBE": -23.3}, "spread_in_decades": 2.5, "rate_over_that_with_D_for_every_moving_H": 1.6}, "forward at 400 °C": {"log10_per_second": {"HSE06": -8.6, "HISS": -9.7, "r²SCAN": -8.3, "r²SCAN+rVV10": -8.3, "RPBE": -8.3}, "spread_in_decades": 1.4, "rate_over_that_with_D_for_every_moving_H": 1.8}, "reverse at 125 °C": {"log10_per_second": {"HSE06": -23.7, "HISS": -25.6, "r²SCAN": -23.1, "r²SCAN+rVV10": -22.9, "RPBE": -22.9}, "spread_in_decades": 2.7, "rate_over_that_with_D_for_every_moving_H": 1.6}, "reverse at 400 °C": {"log10_per_second": {"HSE06": -8.5, "HISS": -9.6, "r²SCAN": -8.1, "r²SCAN+rVV10": -8.1, "RPBE": -8.1}, "spread_in_decades": 1.5, "rate_over_that_with_D_for_every_moving_H": 1.8}}, "electrons_in_HSE06": {"gap of 4H-SiC, eV": 3.13, "start": {"iao_charges": {"H283": -0.15, "H284": -0.01, "H285": 0.01, "Si188": 1.55}}, "top": {"iao_charges": {"H283": -0.12, "H284": -0.19, "H285": 0.16, "Si188": 1.57}, "localised orbitals over the valence edge of 4H-SiC": [{"eV": -0.65, "spin": "both", "filling": 1.0, "largest_shares": {"H284": 0.35, "H283": 0.22, "O224": 0.07, "O274": 0.06}}]}, "end": {"iao_charges": {"H283": -0.01, "H284": -0.16, "H285": 0.01, "Si188": 1.56}}}, "ends_in_HSE06": {"start": [{"atom": "H283", "bonds_angstrom": {"Si188": 1.459}}, {"atom": "H284", "bonds_angstrom": {"H285": 0.743}}, {"atom": "H285", "bonds_angstrom": {"H284": 0.743}}, {"atom": "Si188", "bonds_angstrom": {"H283": 1.459, "O274": 1.61, "O276": 1.619, "O224": 1.659}, "bond_angles_degrees": [105.3, 107.2, 107.7, 110.3, 112.5, 113.3]}], "end": [{"atom": "H283", "bonds_angstrom": {"H285": 0.743}}, {"atom": "H284", "bonds_angstrom": {"Si188": 1.457}}, {"atom": "H285", "bonds_angstrom": {"H283": 0.743}}, {"atom": "Si188", "bonds_angstrom": {"H284": 1.457, "O274": 1.61, "O276": 1.619, "O224": 1.659}, "bond_angles_degrees": [105.1, 107.2, 108.3, 110.4, 112.5, 112.9]}]}, "near_atoms_in_HSE06_angstrom": {"start": {"H285": [1.96, -1.71, 2.22], "H283": [0.11, 0.08, -0.37], "H284": [1.44, -2.1, 2.58], "Si188": [1.16, -0.82, -0.85], "O276": [2.5, -0.62, 0.03], "O274": [0.77, -2.37, -0.68], "O259": [-2.28, -1.2, 0.79], "O224": [1.55, -0.58, -2.44], "O248": [-0.84, -1.29, -2.69], "O245": [2.06, 2.21, -1.05], "O235": [-0.19, 2.33, -2.29], "Si205": [0.46, -0.94, -3.57], "O254": [0.15, 3.7, -0.09], "Si212": [-3.06, -0.61, 2.09], "Si199": [-0.17, -3.64, -0.95], "O275": [-2.19, -0.37, 3.43], "O231": [-3.66, 0.84, 1.68], "Si203": [3.98, -0.78, -0.61], "O249": [0.35, 0.14, 4.25], "O255": [-0.61, -2.16, 4.17], "O244": [4.0, -2.08, -1.58], "O228": [-0.78, 2.33, 4.21], "Si196": [0.59, 1.66, 4.76], "O252": [-0.2, 4.83, 2.13], "O263": [0.5, -4.29, 3.76], "O242": [4.13, -1.4, 4.05], "O240": [2.63, -4.93, 2.12], "H184": [1.53, -1.36, 5.61], "Si213": [-0.64, -3.66, 4.69], "Si210": [1.33, -5.42, 2.98]}, "top, those over 0.1 Å from the start": {"H285": [0.0, 0.0, 0.0], "H283": [-0.02, 0.37, -0.92], "H284": [0.42, -0.72, 0.79], "Si188": [1.13, -0.86, -0.68], "O224": [1.51, -0.59, -2.32]}, "end, those over 0.1 Å from the start": {"H285": [-0.7, 1.69, 1.7], "H283": [-1.03, 1.47, 1.07], "H284": [0.11, 0.07, -0.39]}}, "run_times": ["r²SCAN relaxation in our DFT code (282 atoms): 48 s on 16 vCPUs (AMD EPYC).", "r²SCAN single point with a search for lower states in our DFT code, 4 runs (282 to 284 atoms): 100 to 349 s each on 16 vCPUs (AMD EPYC, Intel Xeon).", "sketches of the reaction's routes from a model of springs: 3 s on 2 vCPUs (AMD EPYC).", "searches for saddles and their ends with a learned potential, and not DFT (284 atoms): 38 s on one shared H100.", "r²SCAN single point in our DFT code, 2 runs (284 atoms): 43 to 58 s each on 16 vCPUs (AMD EPYC, Intel Xeon 6975P-C).", "r²SCAN relaxation of a reaction's end in our DFT code, 2 runs (284 atoms): 93 to 146 s each on 16 vCPUs (Intel Xeon).", "r²SCAN elastic band in our DFT code (284 atoms): 1,766 s on 16 vCPUs (Intel Xeon).", "HSE06 relaxation in our DFT code (282 atoms): 221 s on 16 vCPUs (AMD EPYC).", "HSE06 single point with a search for lower states in our DFT code (282 atoms): 29 s on one H200.", "HSE06 relaxation of a reaction's end in our DFT code, 2 runs (284 atoms): 244 to 686 s each on 16 vCPUs (Intel Xeon).", "HSE06 elastic band in our DFT code (284 atoms): 6,126 s on 32 vCPUs (Intel Xeon).", "HSE06 single point with a search for lower states in our DFT code, 3 runs (284 atoms): 30 to 31 s each on one H100.", "HISS single point with a search for lower states in our DFT code, 3 runs (284 atoms): 45 s each on one H100.", "HISS single point with a search for lower states in our DFT code (282 atoms): 53 s on one H200.", "RPBE single point with a search for lower states in our DFT code, 4 runs (282 to 284 atoms): 84 to 247 s each on 16 vCPUs (AMD EPYC, Intel Xeon).", "r²SCAN+rVV10 single point with a search for lower states in our DFT code, 4 runs (282 to 284 atoms): 80 to 307 s each on 16 vCPUs (AMD EPYC, Intel Xeon).", "r²SCAN displacements of hydrogen in our DFT code, 3 runs (284 atoms): 514 to 1,072 s each on 16 vCPUs (AMD EPYC 9755, Intel Xeon)."]}